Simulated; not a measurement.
{"formula": "Ba3Pd3Sn", "space_group": "Cmcm", "property": "Mössbauer parameters", "of": {"nucleus": "119Sn"}, "method": {"name": "r²SCAN", "program": "dft", "known_error": "In our tests its isomer shifts missed 27 measured ones by 0.12 mm/s on average, and its splittings were typically a quarter off, and too large for tin(II)."}, "notes": ["The parameters are for atoms at rest. Velocities are for the γ ray of 23.87 keV. The splitting has the sign of eQVzz, for the excited level's tabulated quadrupole moment Q of −132 mb (Stone, IAEA, INDC(NDS)-0833, 2021).", "The isomer shift is against CaSnO₃ or SnO₂, from the density at the nucleus by a straight line that is fitted to the measured shifts of 27 sites. How well it ranks similar crystals hasn't been tested.", "Spin–orbit coupling is left out, which can move the gradients at and beside Sn. In our tests it moved some heavy elements' by next to nothing, and Bi's in Bi₂Se₃ by over half."], "values": {"sites": {"Sn": {"isomer_shift_mm_per_s": 1.84, "quadrupole_splitting_mm_per_s": 0.63, "Vzz_1e21_V_per_m2": -7.28, "asymmetry": 0.52, "Vzz_axis": "at 82° to its shortest bond (to Pd)"}}}, "structure": {"cell": {"a": 4.619, "b": 11.719, "c": 15.063}, "sites": [["Ba", "4c", 0, 0.0019, 0.25], ["Ba", "8f", 0, 0.2804, 0.6033], ["Pd", "4c", 0, 0.3135, 0.25], ["Pd", "8f", 0, 0.433, 0.087], ["Sn", "4a", 0, 0, 0]], "relaxed_in": "r²SCAN", "starting_structure": "a calculated one from the Alexandria database"}, "ground_state": {"method": "r²SCAN", "program": "dft", "energy_above_hull_meV_per_atom": 65, "magnetic_order": "none"}, "notes_on_the_results": {"notes": ["By Löwdin's projections, Sn's valence shell holds 1.37 s and 2.86 p electrons, of which the p orbital along the axis of Vzz holds 1.05 electrons, and the two across it 0.91 each on average. These counts move charge from anions to cations, so they compare only between sites with like neighbours, and to about 0.03 electron. In our tests an imbalance of under 0.2 electron followed the gradient poorly. In a few test crystals an s electron was worth about +3.6 mm/s of shift, and a p electron −0.4."]}, "run_times": {"this_property": ["r²SCAN single point with electric field gradients, 2 runs (14 atoms): 21 s (288 k-points) and 26 s (480 k-points) on 16 vCPUs (AMD EPYC).", "r²SCAN single point (14 atoms, 288 k-points): 27 s on 16 vCPUs (AMD EPYC).", "Together these used 20 vCPU-minutes."]}}